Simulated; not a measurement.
{"formula": "AgCoS2", "space_group": "R-3m", "property": "spin–orbit splittings at the band edges", "method": {"name": "r²SCAN with spin–orbit coupling", "program": "dft", "known_error": "In our tests on 11 semiconductors with no atom heavier than tellurium, r²SCAN's split-off energies were typically 5% under the measured ones (in Carrier and Wei, arXiv:cond-mat/0403409), while its gaps are usually too narrow, and its spin splittings have had only one test against measurement (Sakano et al., arXiv:1205.3005)."}, "notes": ["The bands, and so the gap, were made self-consistent with spin–orbit coupling, with no atom moved.", "The crystal has an inversion, which with time reversal keeps every level twofold, so no band's spins are split.", "Coordinates of k are in the reciprocal axes of the conventional cell.", "The remaining notes are on the crystal's structure and ground state.", "r²SCAN puts Cu's and Ag's filled d levels too high, so such a compound's gap is typically 0.6 to 1.1 eV too narrow, and can close."], "values": {"r²SCAN_gap_without_the_coupling_eV": 0.63, "r²SCAN_gap_with_the_coupling_eV": 0.58, "valence_top_at": "zone-boundary point k = (0, 0, 1.5)", "conduction_bottom_at": "near k = (0, 0.31, 0.91)", "valence_spin_splitting_meV": 0, "valence_spin_splitting_coefficient_α_eV_Å": 0, "conduction_spin_splitting_meV": 0, "conduction_spin_splitting_coefficient_α_eV_Å": 0}, "structure": {"cell": {"a": 3.349, "c": 21.201}, "sites": [["Ag", "3a", 0, 0, 0], ["Co", "3b", 0, 0, 0.5], ["S", "6c", 0, 0, 0.1125]], "relaxed_in": "r²SCAN", "starting_structure": "a guess, made by putting other elements into a known structure and scaling its cell"}, "ground_state": {"method": "r²SCAN", "program": "dft", "energy_above_hull_meV_per_atom": 0, "magnetic_order": "none"}, "notes_on_the_results": {"notes": ["Without the coupling, neither edge is a threefold level that lies clear of the other bands, so no split-off energy is given.", "The remaining notes are on the crystal's structure and ground state.", "The crystal's relaxation began in space group P2_1/m with 8 atoms in the primitive cell, and ended within 0.03 Å of the higher symmetry of space group R-3m."]}, "run_times": {"this_property": ["r²SCAN+SOC single point with band energies (4 atoms, 256 k-points, with a search for the band edges over many further k-points): 11 s on 4 vCPUs (AMD EPYC)."]}}